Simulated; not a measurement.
{"formula": "SrCuScSeS2", "space_group": "Cmcm", "property": "orbital make-up of the electronic states", "method": {"name": "r²SCAN, with Löwdin's projections of the states", "program": "our DFT code", "known_error": "In our tests on 61 crystals, our DFT code and VASP agreed within 0.05 eV on a centre and 1 point on a share nine times in ten, but another choice of orbitals often changes a share by 10 to 60% of itself, and typically moves a centre by 0.1 eV, or by 0.3 for an early metal's d and 0.7 for a metal's p."}, "notes": ["Our DFT code projects the states on free atoms' orbitals, made orthogonal by Löwdin's method, and our own script averages over energy, so counts and shares are approximate.", "A shell's centre is the mean energy of the middle 80% of its filled states, over all its element's atoms, and its marks are the means around their 10% and 90% points. Its count includes its share of the bonds, so a formally empty shell has one too.", "Energies are from the valence-band top, and states are counted down to −12 eV, or −17 for Sc 3d, Se 4p and S 3p. A shell may have gaps between its marks, so its centre is a mean and needn't be a level. Weight in a distant band can pull a mark far out, and the centre too.", "The shares of the highest filled and the lowest empty state are means over any states that are degenerate with them. Those within 0.3 eV can differ, since a flatter band nearby can outweigh that state.", "The rest of the states lies in shells that aren't named, such as most elements' outer s, or in no orbital, as between the atoms. Most metals' empty p shells aren't projected on, so their neighbours' counts and shares take in part of that weight.", "The empty d shell of Sr is projected on for the shares, and not for the counts.", "The d shells of Sr and Sc are wide enough to take in part of the neighbours' states, so their weight in the filled states can be too high.", "These states are calculated without spin–orbit coupling, which would split Se 4p.", "The remaining notes are on the crystal's structure and ground state.", "r²SCAN puts Cu's and Ag's filled d levels too high, so such a compound's gap is typically 0.6 to 1.1 eV too narrow, and can close."], "values": {"filled_shells": {"Cu 3d": {"electrons_per_atom": 9.7, "centre_eV": -2.26, "lower_mark_eV": -3.8, "upper_mark_eV": -0.9}, "Sc 3d": {"electrons_per_atom": 1.7, "centre_eV": null, "lower_mark_eV": null, "upper_mark_eV": -1.1}, "Se 4p": {"electrons_per_atom": 5.0, "centre_eV": -3.3, "lower_mark_eV": -5.0, "upper_mark_eV": -0.8}, "S 3p": {"electrons_per_atom": 5.0, "centre_eV": -3.16, "lower_mark_eV": -4.7, "upper_mark_eV": -1.2}}, "shares_within_0.3_eV_of_the_valence_band_top_percent": {"Se 4p": 35, "Cu 3d": 34, "S 3p": 25, "Sr 4d": 2, "Sc 3d": 2, "the rest": 2}, "shares_within_0.3_eV_of_the_conduction_band_bottom_percent": {"Sc 3d": 68, "Sr 4d": 17, "S 3p": 4, "Cu 3d": 3, "Se 4p": 1, "the rest": 6}, "shares_of_the_highest_filled_state_percent": {"Se 4p": 43, "Cu 3d": 31, "S 3p": 23, "Sr 4d": 2, "the rest": 1}, "shares_of_the_lowest_empty_state_percent": {"Sc 3d": 62, "Sr 4d": 21, "Cu 3d": 5, "S 3p": 3, "Se 4p": 2, "the rest": 7}}, "structure": {"cell": {"a": 3.869, "b": 13.177, "c": 10.028}, "sites": [["Sr", "4c", 0, 0.2385, 0.25], ["Cu", "4c", 0, 0.5299, 0.25], ["Sc", "4a", 0, 0, 0], ["Se", "4c", 0, 0.9184, 0.25], ["S", "8f", 0, 0.3725, 0.562]], "relaxed_in": "r²SCAN", "starting_structure": "a calculated one from the Open Quantum Materials Database"}, "ground_state": {"method": "r²SCAN", "program": "our DFT code", "energy_above_hull_meV_per_atom": 24, "magnetic_order": "none"}, "notes_on_the_results": {"notes": ["Part of Sc 3d lies far down, among the s bands, which pull its lower mark down to −9.2 eV, and can pull its centre too, which comes out at −3.19 eV, so neither is given as a value."]}, "run_times": {"this_property": ["Our DFT code, r²SCAN single point with density of states, 2 runs (12 atoms, 147 k-points, 1,350-point k-mesh for the density of states): 32 s each on 16 vCPUs (AMD EPYC).", "Of these, the runs added for the analysis of the shells (methods run: r²SCAN) used 8.5 vCPU-minutes.", "Of these, the runs added for the analysis of the band edges (methods run: r²SCAN) used 8.5 vCPU-minutes.", "A calculation may also rest on runs that weren't added for it."]}}